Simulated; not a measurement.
{"material": "amorphous SiO₂/largely crystalline HfO₂ with an oxide layer of 75% Sr and 25% Te", "family": "dipole layers between amorphous silica and largely crystalline hafnia", "design": {"dopant": "Te", "codopant": "Sr", "share": 75}, "added_cations_1e14_per_cm2": {"Sr": 5.44, "Te": 1.81}, "method": "Learned potentials made this structure. NEP89 quenched the two films, and PET-MAD relaxed them, and then, with every mass set to 25 u, melted the middle of the stack at 5000 K, held it at 3200 K for 4.5 ps, cooled it to 1400 K in 9 ps and then to 100 K, and relaxed it. r²SCAN at 500 eV (PAW, Γ point, dipole correction) then relaxed it for up to 12 steps, towards 0.12 eV/Å. Atoms tagged 0 stayed where the potentials put them, and those tagged 2 moved as one body. The undoped stacks' and crystalline oxides' values were calculated beforehand in the DFT code, with the same PAW files. A threshold shift is the vacuum step of a blank, which is the same stack with a layer of HfO₂, less this stack's.", "check_against_measurements": "This method missed its check: for six elements, differences between mean shifts were 0.32 V off, where 0.25 was allowed and predicting no change gives 0.44. That supports a large change's direction, and not its size. The other quantities are unchecked. Measured with Sr alone, in other stacks: the most negative of five caps of unknown dose (Kirsch et al., Applied Physics Letters, 2008), whose shifts were 0.25 to 0.6 V in size (Sivasubramani et al., VLSI Symposium 2007). No measured shift was compared for Te.", "limits": "There is no silicon channel, gate metal or fixed charge, and the layer was put at the interface by hand. The potentials have no explicit long-range electrostatics. PET-MAD's energies favour large dipoles more than r²SCAN's do, so it probably exaggerates differences between layers. The slab's free faces can set its gap. The melt's height is fixed by an assumed volume for each oxide, which the added thickness mostly repeats.", "note": "This is one small glass. Its step scatters from glass to glass by 0.6 to 1.2 V, depending on the layer, so only the mean of many is a prediction. A state's shares are as the DFT code divides it among the atoms, and another division would give other shares.", "zero_of_the_shifts": "The blank only adds HfO₂ to HfO₂, which should shift nothing, yet its vacuum step lies 0.26 ± 0.05 V from that of the stack with no layer, for an unknown cause. So the zero of these shifts is unsure by about that much, and those from the blank were mostly more negative than the measured ones.", "threshold_shift_of_all_cells_V": {"mean": -1.175, "standard_error": 0.09, "cells": 128, "mean_from_the_stack_with_no_layer": -0.911}, "r2SCAN": {"vacuum_step_hafnia_less_silica_eV": -3.52, "slab_gap_eV": 1.036, "highest_filled_state_shares": {"Si": 0.06, "O": 0.94, "Hf": 0.0, "Sr": 0.0, "Te": 0.0}, "lowest_empty_state_shares": {"Si": 0.01, "O": 0.5, "Hf": 0.08, "Sr": 0.01, "Te": 0.4}, "threshold_shift_V": 1.919, "largest_force_left_eV_per_angstrom": 0.108, "dopants": {"Sr": {"effective_coordination_number": 5.5, "oxygen_bond_angstrom": 2.566, "share_of_its_oxygens_on_Si": 0.64, "share_of_its_oxygens_on_Hf": 0.44}, "Te": {"effective_coordination_number": 3.18, "oxygen_bond_angstrom": 1.93, "share_of_its_oxygens_on_Si": 0.29, "share_of_its_oxygens_on_Hf": 0.57}}, "Si_O_Si_bridges": 41, "oxygens_on_one_Si": 14, "O_O_bonds": 0}, "structure_from_the_learned_potentials": {"cell_angstrom": [10.5, 10.5, 29.0], "elements": "Si Si Si Si O Si O O O O O O O O Si O Si O O O O Si Si O Si O Si Si O Si O Si O O Si O O Si Si O Si O O O Si O Si O O O O O O O O Si O O O Si O O O O O O Si O O O Si O O O O Hf Hf Hf O O Hf O Hf O Hf O O Hf O O Hf Hf O O Hf Hf O O Hf Hf O O O O Hf O O Hf O Hf O O Hf O O O O O O O Hf O O O O Hf Hf O O O O O Hf Hf O O O O O O O O Hf Hf O O O Sr Sr O O O Te O Sr Sr Te O Sr O O Sr", "tags": "101101010100101010011001100100000010100100011100110111110010110101011110122222222111122111122121111111221112212121212212111211212211122212122222111111111111111111", "positions_angstrom": [[5.141, 1.984, 13.948], [0.029, 0.477, 6.068], [6.786, 0.77, 8.609], [1.37, 1.171, 9.719], [0.359, 4.674, 5.429], [10.176, 3.75, 10.483], [9.82, 3.483, 7.451], [0.386, 9.868, 16.55], [0.684, 6.24, 7.638], [5.602, 7.089, 15.583], [0.181, 1.954, 5.416], [3.672, 9.9, 7.72], [10.107, 7.767, 9.737], [10.15, 7.222, 5.44], [5.18, 3.541, 9.224], [7.643, 7.976, 5.518], [10.243, 6.359, 9.015], [6.54, 6.491, 7.316], [8.519, 3.264, 5.148], [6.694, 0.749, 7.085], [3.579, 9.035, 10.482], [5.299, 6.483, 8.328], [2.772, 0.63, 7.119], [2.52, 7.244, 12.233], [9.339, 9.519, 17.054], [7.267, 3.893, 7.37], [9.726, 9.904, 8.589], [3.365, 2.365, 11.503], [4.418, 3.445, 7.819], [9.18, 8.419, 5.944], [9.658, 9.838, 5.268], [4.358, 3.107, 6.249], [4.987, 6.878, 5.237], [2.139, 1.494, 8.347], [0.889, 3.634, 13.112], [1.559, 10.446, 6.276], [7.116, 6.071, 13.586], [0.732, 6.16, 6.008], [6.57, 6.749, 5.727], [5.229, 7.944, 8.969], [3.713, 6.039, 5.9], [9.44, 8.628, 7.563], [3.912, 6.239, 7.504], [6.313, 2.306, 9.413], [4.43, 9.351, 9.103], [4.056, 3.3, 10.393], [8.556, 4.02, 8.325], [9.779, 0.637, 7.512], [5.597, 10.426, 9.519], [10.104, 3.658, 12.119], [2.232, 6.563, 5.507], [0.568, 2.494, 10.077], [5.563, 5.171, 9.35], [9.469, 10.357, 18.493], [8.698, 3.413, 9.846], [2.06, 6.587, 13.643], [7.074, 5.351, 5.077], [8.817, 5.601, 8.648], [0.583, 2.661, 14.347], [9.993, 3.36, 5.84], [0.321, 5.164, 10.074], [2.511, 1.11, 10.911], [3.708, 4.437, 5.552], [0.444, 10.335, 9.629], [3.584, 1.677, 6.16], [2.356, 3.227, 12.472], [7.146, 3.866, 5.746], [4.627, 1.774, 12.372], [1.327, 7.613, 14.64], [8.186, 0.04, 9.354], [3.785, 8.271, 11.929], [5.812, 2.971, 5.515], [2.564, 0.44, 18.255], [0.742, 6.711, 23.87], [7.746, 6.711, 23.863], [4.246, 0.092, 22.392], [5.995, 2.756, 23.493], [7.745, 0.094, 22.394], [5.995, 4.227, 22.1], [9.497, 6.756, 21.907], [9.494, 2.756, 23.499], [6.623, 1.304, 13.984], [2.476, 7.012, 19.857], [7.615, 0.522, 20.24], [6.074, 5.109, 15.135], [5.996, 6.755, 21.907], [9.496, 4.227, 22.109], [6.067, 1.855, 19.906], [4.246, 5.711, 20.266], [7.81, 3.093, 20.031], [0.991, 9.706, 18.579], [7.746, 5.342, 22.39], [7.741, 3.904, 23.92], [2.692, 3.172, 18.143], [0.745, 5.344, 22.395], [7.74, 4.033, 18.176], [3.98, 9.078, 16.255], [0.725, 4.589, 16.556], [4.383, 4.382, 18.649], [2.517, 1.84, 19.738], [2.489, 8.332, 18.24], [0.77, 5.672, 20.215], [2.492, 1.507, 21.91], [2.494, 9.48, 22.109], [9.338, 1.58, 19.682], [0.687, 8.201, 19.935], [4.49, 0.421, 19.97], [0.743, 0.094, 22.396], [5.997, 1.504, 21.91], [5.901, 7.164, 19.765], [2.491, 6.758, 21.912], [3.444, 6.102, 14.456], [4.245, 5.343, 22.391], [6.279, 5.461, 18.736], [4.247, 6.709, 23.866], [5.243, 3.598, 14.189], [9.494, 9.478, 22.104], [4.246, 3.902, 23.918], [4.122, 8.258, 20.131], [5.996, 9.476, 22.103], [4.166, 9.476, 18.499], [0.819, 0.41, 20.234], [7.797, 7.455, 20.131], [0.744, 1.462, 23.87], [8.988, 2.459, 17.827], [9.591, 7.006, 19.62], [2.495, 2.756, 23.496], [5.835, 8.479, 18.236], [7.744, 9.153, 23.92], [0.742, 9.154, 23.921], [9.361, 5.301, 18.514], [4.603, 4.902, 16.594], [0.943, 4.427, 18.46], [2.494, 8.006, 23.497], [4.246, 9.151, 23.92], [0.745, 3.904, 23.923], [9.489, 7.962, 17.629], [7.745, 1.461, 23.869], [4.258, 2.964, 20.158], [4.244, 1.46, 23.865], [2.495, 4.229, 22.107], [9.494, 1.507, 21.913], [5.995, 8.005, 23.493], [9.494, 8.005, 23.493], [7.669, 4.435, 16.08], [5.93, 2.903, 18.151], [4.035, 1.371, 14.938], [2.295, 10.054, 14.74], [9.91, 6.272, 15.699], [7.23, 8.816, 12.727], [4.014, 9.249, 13.169], [2.617, 5.65, 18.39], [6.977, 7.121, 11.997], [1.122, 5.223, 13.57], [8.862, 1.969, 15.442], [6.076, 9.483, 14.927], [3.802, 7.071, 16.198], [8.243, 9.993, 16.021], [6.871, 0.538, 11.57], [5.083, 7.202, 11.83], [0.636, 2.801, 19.653], [2.747, 3.472, 15.597]]}, "structure_after_r2SCAN": {"cell_angstrom": [10.5, 10.5, 29.0], "elements": "Si Si Si Si O Si O O O O O O O O Si O Si O O O O Si Si O Si O Si Si O Si O Si O O Si O O Si Si O Si O O O Si O Si O O O O O O O O Si O O O Si O O O O O O Si O O O Si O O O O Hf Hf Hf O O Hf O Hf O Hf O O Hf O O Hf Hf O O Hf Hf O O Hf Hf O O O O Hf O O Hf O Hf O O Hf O O O O O O O Hf O O O O Hf Hf O O O O O Hf Hf O O O O O O O O Hf Hf O O O Sr Sr O O O Te O Sr Sr Te O Sr O O Sr", "tags": "101101010100101010011001100100000010100100011100110111110010110101011110122222222111122111122121111111221112212121212212111211212211122212122222111111111111111111", "positions_angstrom": [[5.268, 2.279, 13.826], [0.029, 0.477, 6.068], [6.831, 0.753, 8.533], [1.388, 1.134, 9.718], [0.359, 4.674, 5.429], [10.201, 3.725, 10.46], [9.82, 3.483, 7.451], [0.547, 10.256, 16.336], [0.684, 6.24, 7.638], [5.803, 7.414, 15.243], [0.181, 1.954, 5.416], [3.672, 9.9, 7.72], [10.067, 7.686, 9.814], [10.15, 7.222, 5.44], [5.232, 3.557, 9.179], [7.643, 7.976, 5.518], [10.254, 6.336, 9.016], [6.54, 6.491, 7.316], [8.519, 3.264, 5.148], [6.755, 0.745, 7.018], [3.616, 9.145, 10.418], [5.299, 6.483, 8.328], [2.772, 0.63, 7.119], [2.615, 7.363, 12.087], [9.498, 9.933, 16.841], [7.267, 3.893, 7.37], [9.726, 9.904, 8.589], [3.41, 2.416, 11.434], [4.418, 3.445, 7.819], [9.18, 8.419, 5.944], [9.658, 9.838, 5.268], [4.358, 3.107, 6.249], [4.987, 6.878, 5.237], [2.139, 1.494, 8.347], [0.993, 3.789, 13.029], [1.559, 10.446, 6.276], [7.321, 6.36, 13.275], [0.732, 6.16, 6.008], [6.57, 6.749, 5.727], [5.249, 7.952, 8.96], [3.713, 6.039, 5.9], [9.44, 8.628, 7.563], [3.912, 6.239, 7.504], [6.357, 2.318, 9.367], [4.489, 9.384, 9.057], [4.09, 3.327, 10.324], [8.556, 4.02, 8.325], [9.779, 0.637, 7.512], [5.668, 10.439, 9.467], [10.152, 3.731, 12.11], [2.232, 6.563, 5.507], [0.506, 2.388, 10.142], [5.598, 5.182, 9.343], [9.643, 10.812, 18.26], [8.704, 3.406, 9.857], [2.065, 6.833, 13.505], [7.074, 5.351, 5.077], [8.817, 5.601, 8.648], [0.759, 2.848, 14.306], [9.993, 3.36, 5.84], [0.384, 5.087, 9.99], [2.541, 1.139, 10.913], [3.708, 4.437, 5.552], [0.488, 10.279, 9.605], [3.584, 1.677, 6.16], [2.43, 3.332, 12.376], [7.146, 3.866, 5.746], [4.687, 1.879, 12.32], [1.235, 7.887, 14.371], [8.225, 0.044, 9.332], [3.868, 8.404, 11.849], [5.812, 2.971, 5.515], [2.749, 0.897, 18.013], [0.936, 7.271, 23.626], [7.939, 7.271, 23.619], [4.439, 0.652, 22.149], [6.188, 3.317, 23.249], [7.938, 0.654, 22.15], [6.188, 4.787, 21.856], [9.69, 7.316, 21.664], [9.687, 3.316, 23.256], [6.771, 1.652, 13.849], [2.655, 7.492, 19.601], [7.806, 1.007, 20.012], [6.265, 5.43, 14.803], [6.189, 7.315, 21.664], [9.689, 4.788, 21.865], [6.256, 2.325, 19.653], [4.443, 6.204, 20.014], [7.989, 3.576, 19.772], [1.172, 10.175, 18.348], [7.939, 5.902, 22.146], [7.934, 4.464, 23.676], [2.876, 3.617, 17.903], [0.938, 5.904, 22.152], [7.917, 4.482, 17.911], [4.147, 9.417, 16.005], [0.89, 5.012, 16.324], [4.572, 4.829, 18.39], [2.712, 2.309, 19.481], [2.662, 8.802, 18.006], [0.952, 6.16, 19.968], [2.685, 2.068, 21.667], [2.687, 10.04, 21.865], [9.53, 2.062, 19.422], [0.859, 8.682, 19.7], [4.666, 0.902, 19.732], [0.936, 0.654, 22.152], [6.19, 2.064, 21.666], [6.074, 7.599, 19.501], [2.684, 7.319, 21.668], [3.446, 6.467, 14.404], [4.438, 5.903, 22.148], [6.44, 5.907, 18.449], [4.44, 7.269, 23.622], [5.352, 3.914, 13.934], [9.687, 10.039, 21.86], [4.439, 4.462, 23.675], [4.307, 8.742, 19.875], [6.189, 10.037, 21.86], [4.344, 9.932, 18.244], [1.01, 0.902, 19.995], [7.972, 7.714, 19.916], [0.938, 2.022, 23.627], [9.16, 2.902, 17.584], [9.788, 7.446, 19.36], [2.688, 3.316, 23.252], [6.016, 8.913, 17.976], [7.937, 9.713, 23.677], [0.935, 9.714, 23.677], [9.547, 5.738, 18.259], [4.822, 5.266, 16.329], [1.126, 4.883, 18.206], [2.687, 8.567, 23.253], [4.439, 9.711, 23.676], [0.938, 4.464, 23.679], [9.617, 8.386, 17.433], [7.938, 2.022, 23.626], [4.458, 3.45, 19.914], [4.437, 2.02, 23.621], [2.688, 4.789, 21.863], [9.687, 2.068, 21.67], [6.188, 8.565, 23.249], [9.687, 8.566, 23.25], [7.842, 4.818, 15.811], [6.122, 3.334, 17.895], [4.211, 1.709, 14.89], [2.388, 10.402, 14.503], [9.946, 6.62, 15.456], [7.287, 9.121, 12.477], [4.057, 9.387, 13.093], [2.806, 6.095, 18.157], [7.091, 7.443, 11.709], [1.258, 5.381, 13.44], [8.994, 2.314, 15.2], [6.223, 9.809, 14.674], [4.076, 7.421, 16.012], [8.39, 10.389, 15.816], [7.038, 0.924, 11.428], [5.194, 7.377, 11.782], [0.815, 3.269, 19.4], [2.912, 3.844, 15.38]]}, "run_times": ["melt and quench of 2 cells with the learned potential PET-MAD, 64 runs (162 atoms): 2,706 to 5,179 s each on 4 vCPUs (AMD EPYC, Intel Xeon).", "r²SCAN relaxation, 128 runs (162 atoms): 121 to 1,333 s each on 16 vCPUs (AMD EPYC, Intel Xeon).", "HSE06 single point, 4 runs (162 atoms): 609 to 1,243 s each on 16 vCPUs (AMD EPYC, Intel Xeon)."]}